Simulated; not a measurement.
{"material": "amorphous Si₈₇Al₁₃ oxynitride with 6% N", "nominal_atomic_percent": {"Al": 4.52, "N": 3.92, "O": 61.35, "Si": 30.22}, "how_its_cells_were_made": "The learned potential PET-MAD-S 1.6 cooled 6 melts of about 99 atoms (starting temperature 4200 to 4500 K) at 92 to 98 K/ps, with its pressure corrected to DFT's, to 45% of their starting temperature, and then to 300 K in a few ps. VASP, in r²SCAN+rVV10 without spin, then relaxed each glass's atoms and volume at 0 K. Springs kept the hot anions from pairing. So fast a quench leaves more disorder than a real glass has, and the composition may really crystallise or unmix.", "cell": "Number 2 of 6. One cell's values scatter about the glass's.", "atoms_in_the_cell": {"Al": 4, "N": 4, "O": 60, "Si": 30}, "structure": {"method": "A learned potential's quench, last relaxed in r²SCAN+rVV10 by our DFT code.", "cubic_cell_side_angstrom": 11.014, "positions_angstrom": {"Al": [[8.91, 10.55, 10.48], [1.19, 8.24, 6.7], [10.98, 7.47, 9.74], [8.52, 0.88, 5.03]], "N": [[1.87, 8.78, 3.04], [7.86, 10.46, 8.92], [8.47, 9.77, 1.09], [3.54, 2.15, 7.27]], "O": [[7.5, 2.21, 4.35], [5.57, 7.66, 0.46], [9.06, 1.23, 10.92], [3.75, 4.55, 8.47], [5.59, 9.88, 10.24], [0.81, 6.7, 3.66], [2.93, 2.69, 2.01], [10.02, 0.17, 7.2], [0.48, 4.21, 5.38], [0.14, 2.45, 7.57], [3.98, 10.94, 5.89], [0.31, 8.85, 5.33], [8.55, 2.06, 8.55], [3.27, 4.76, 10.97], [7.78, 5.74, 9.73], [1.64, 10.43, 0.87], [10.35, 3.43, 9.83], [5.57, 4.06, 6.68], [5.9, 7.17, 3.06], [5.67, 4.0, 10.02], [2.99, 8.9, 7.14], [7.65, 0.66, 6.47], [10.69, 10.54, 10.34], [3.42, 8.53, 9.9], [3.28, 2.13, 4.61], [1.14, 6.28, 10.21], [2.46, 6.61, 1.46], [9.37, 4.6, 7.76], [1.08, 8.64, 8.55], [7.65, 1.12, 1.98], [10.19, 1.86, 5.21], [10.05, 8.47, 2.87], [5.43, 6.35, 5.56], [1.04, 4.41, 1.16], [3.95, 9.42, 1.36], [8.07, 7.21, 1.66], [3.49, 6.66, 3.87], [1.47, 0.75, 6.07], [9.46, 3.91, 3.71], [8.67, 10.73, 3.83], [0.98, 4.71, 7.94], [3.66, 2.32, 9.93], [2.89, 10.93, 8.82], [5.19, 1.67, 2.85], [5.52, 9.48, 7.56], [7.49, 4.85, 5.09], [0.65, 2.71, 3.14], [6.96, 3.69, 2.66], [3.01, 0.2, 2.98], [7.98, 3.49, 10.92], [4.76, 8.69, 5.03], [10.4, 0.32, 2.0], [2.96, 4.5, 6.05], [10.21, 7.88, 0.22], [1.46, 6.62, 6.35], [6.43, 5.41, 0.99], [9.75, 7.06, 8.55], [0.84, 1.84, 0.58], [5.42, 0.81, 8.64], [7.38, 6.15, 7.28]], "Si": [[4.92, 7.22, 4.33], [2.58, 9.95, 2.07], [2.6, 9.32, 8.77], [10.78, 3.25, 4.34], [6.72, 2.08, 2.8], [1.34, 2.91, 1.66], [6.97, 4.7, 10.67], [3.59, 1.69, 3.08], [4.62, 8.86, 0.0], [7.89, 3.83, 3.97], [2.23, 7.1, 2.96], [0.02, 1.25, 6.57], [6.16, 10.38, 8.82], [9.25, 8.3, 1.43], [8.81, 10.96, 2.23], [3.99, 3.81, 7.07], [1.47, 5.05, 6.42], [8.49, 0.58, 7.83], [8.98, 2.55, 10.07], [10.7, 3.83, 8.3], [0.29, 0.3, 0.62], [0.35, 8.31, 3.79], [3.04, 1.24, 5.93], [3.87, 1.27, 8.71], [4.08, 3.91, 9.91], [6.46, 5.34, 6.24], [8.61, 5.94, 8.34], [6.5, 6.92, 1.56], [1.91, 5.54, 0.37], [4.41, 9.49, 6.38]]}}, "density": {"method": "The volume that VASP's r²SCAN+rVV10 gave after the learned potential's quench.", "known_error": "It was 4% from the measured density (root mean square) in 45 oxide glasses and dense films.", "g_per_cm3": 2.44}, "thermal_conductivity": {"method": "Calculated by the harmonic theory of Allen and Feldman, in r²SCAN+rVV10 without spin, by our plane-wave PAW DFT code. That relaxed the cell's atoms again at its volume, to 0.003 eV/Å, and found its force constants by perturbation theory, at 500 eV and Γ. They were interpolated to 4×4×4 wavevectors, with the long-ranged forces of the Born charges. A mode's diffusivity sums its couplings to the others by the heat flux, and we gave that sum's delta function a Gaussian's standard deviation of 1.6 meV, which is four spacings of the lower half of the modes. The modes have Bose–Einstein statistics, and the structure is frozen at every temperature. Anharmonicity, the long free paths of sound waves, any electrons' heat and a film's interfaces are left out.", "known_error": "It usually reads low, and it failed its check on films. For about 55 bulk oxide glasses at room temperature, it gave a median 0.8 of the measured value, and 0.65 to 1.1 for eight in ten. About a quarter of those were measured as diffusivities, which we multiplied by our own heat capacities. For 19 oxide and nitride films the median was 0.8 too, but that range was 0.5 to 1.6, and it predicted the changes between one laboratory's films no better than assuming none. In–Zn and In–Ga–Zn oxides read 0.45 to 0.75, and no oxide of Hf or Zr could be checked. Other temperatures are nearly unchecked, and the cold values can be much lower still, as Si₃N₄'s was at 100 K.", "at_300_k_w_per_m_k": 0.98, "along_x_y_and_z_at_300_k_w_per_m_k": [1.12, 0.844, 0.978], "by_temperature_w_per_m_k": {"100 K": 0.459, "150 K": 0.658, "200 K": 0.799, "250 K": 0.902, "300 K": 0.98, "400 K": 1.09, "500 K": 1.15, "600 K": 1.2}}, "dielectric_response": {"method": "Perturbation theory in r²SCAN+rVV10 by our DFT code, on a shifted 2×2×2 mesh, with the ions' part from the harmonic modes at Γ. One soft mode can dominate that part in a cell.", "known_error": "These weren't themselves checked against measurements. In 356 oxide cells both constants were a median 2% above those of a method in VASP, whose static constant erred by about 25% against measured oxides. That one was 1.6 to 1.8 times too high for five of nine films with much La or Zr, and only 0.4 to 0.6 of the four highest measured constants, those of Nb₂O₅, SrTa₂O₆, LaLuO₃ and a bismuth borate.", "electronic_dielectric_constant": 2.36, "static_dielectric_constant": 4.53, "mean_born_charges_e": {"Al": 2.68, "N": -1.93, "O": -1.66, "Si": 3.22}}, "run_times": ["r²SCAN+rVV10 relaxation, perturbation theory with a field and Allen–Feldman sums in our DFT code (98 atoms): 288 s on 16 vCPUs (AMD EPYC)."]}